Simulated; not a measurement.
{"formula": "AgAu3ZnGa", "space_group": "P2_1/m", "property": "orbital make-up of the electronic states", "method": {"name": "r²SCAN, with Löwdin's projections of the states", "program": "our DFT code", "known_error": "In our tests on 61 crystals, our DFT code and VASP agreed within 0.05 eV on a centre and 1 point on a share nine times in ten, but another choice of orbitals often changes a share by 10 to 60% of itself, and typically moves a centre by 0.1 eV, or by 0.3 for an early metal's d and 0.7 for a metal's p."}, "notes": ["Our DFT code projects the states on free atoms' orbitals, made orthogonal by Löwdin's method, and our own script averages over energy, so counts and shares are approximate.", "A shell's centre is the mean energy of the middle 80% of its filled states, over all its element's atoms, and its marks are the means around their 10% and 90% points. Its count includes its share of the bonds, so a formally empty shell has one too.", "In our tests against measurement (in arXiv:1505.05245 and arXiv:2007.11150), r²SCAN put the d states of Zn and Cd 1.6 to 3.2 eV too high.", "Energies are from the Fermi level, and states are counted down to −12 eV, or −17 for Zn 3d, Ga 4s and Ga 4p. A shell may have gaps between its marks, so its centre is a mean and needn't be a level. Weight in a distant band can pull a mark far out, and the centre too.", "Densities of states are of both spins, and are converged to about 5%, except beside narrow peaks and in dips. Those at the Fermi level are averaged over about 0.1 eV, so beside a steep edge they take in its tail.", "These states are calculated without spin–orbit coupling, which would split Au 5d."], "caution": "Some of these results are doubtful; see the notes after them.", "values": {"filled_shells": {"Ag 4d": {"electrons_per_atom": 9.8, "centre_eV": -5.12, "lower_mark_eV": -6.6, "upper_mark_eV": -3.5}, "Au 5d": {"electrons_per_atom": 9.7, "centre_eV": -4.81, "lower_mark_eV": -6.6, "upper_mark_eV": -3.1}, "Zn 3d": {"electrons_per_atom": 10.0, "centre_eV": -7.7, "lower_mark_eV": -7.9, "upper_mark_eV": -6.8}, "Ga 4s": {"electrons_per_atom": 1.4, "centre_eV": -6.44, "lower_mark_eV": -9.8, "upper_mark_eV": -1.0}, "Ga 4p": {"electrons_per_atom": 2.5, "centre_eV": -4.14, "lower_mark_eV": -8.0, "upper_mark_eV": -0.6}}, "states_at_the_fermi_level_per_eV_per_atom": 0.26, "mean_states_per_eV_per_atom_in_ranges_from_the_fermi_level": {"−1.5 to 0 eV": 0.29, "−0.3 to 0 eV": 0.27, "0 to 0.3 eV": 0.24, "0 to 1.5 eV": 0.27}, "shares_at_the_fermi_level_percent": {"Ga 4p": 24, "Au 5d": 14, "Ga 4s": 9, "Ag 4d": 3, "the rest": 50}, "states_at_the_fermi_level_per_eV_per_atom_of_its_element": {"Ag 4d": 0.046, "Au 5d": 0.072, "Zn 3d": 0.006, "Ga 4s": 0.14, "Ga 4p": 0.38}}, "structure": {"cell": {"a": 6.692, "b": 3.829, "c": 8.545, "beta": 112.91}, "sites": [["Ag", "2e", -0.0015, 0.25, 0.1182], ["Au", "2e", 0.3326, 0.25, 0.4406], ["Au", "2e", 0.3396, 0.25, 0.9832], ["Au", "2e", 0.7171, 0.25, 0.3153], ["Zn", "2e", 0.6317, 0.25, 0.7879], ["Ga", "2e", 0.9832, 0.25, 0.6464]], "relaxed_in": "r²SCAN", "starting_structure": "a calculated one from the Alexandria database"}, "ground_state": {"method": "r²SCAN", "program": "our DFT code", "energy_above_hull_meV_per_atom": 78, "magnetic_order": "none"}, "notes_on_the_results": {"notes": ["Within 1.5 eV of the Fermi level the density of states, per eV and atom and averaged over about 0.1 eV, is highest (0.32) at +1.30 eV. Within 1.5 eV of the Fermi level it is lowest (0.24) at +0.15 eV.", "The rest of the states lies in shells that aren't named, such as most elements' outer s, or in no orbital, as between the atoms. At the Fermi level it is so large that the named shells are a poor description. Most metals' empty p shells aren't projected on, so their neighbours' counts and shares take in part of that weight."]}, "run_times": {"this_property": ["Our DFT code, r²SCAN single point with density of states (12 atoms, 270 k-points, 1,683-point k-mesh for the density of states): 34 s on 16 vCPUs (AMD EPYC)."]}}